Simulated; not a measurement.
{"series": "Loss of F from WFZ5 as a radical, in the gas", "what_changes": "the ligand Z, which stays", "about": "These values are gathered from the members' own records, and the series may have further members that aren't given here. A pair of members is compared in the methods that have both. The methods disagree on it if two put it in opposite orders, each by more than any stated margin, and it's otherwise too close to tell if one is within that margin. Signs are counted likewise. A percentage is null where the mean size is within the margin. Agreement between methods doesn't show that they're right.", "quantities": [{"quantity": "the reaction's enthalpy at 298 K, in kJ/mol", "methods_and_checks": ["Single points, in Gaussian bases, on PBE0-D3(BJ) structures, with shared vibrational and spin–orbit terms. CCSD(T) is in a triple-zeta basis, with MP2's correction to quadruple zeta. A member may never have been made. The check that follows covers only the members that are marked as within it. On 30 measured transition metals' bond enthalpies (nearly all to F, Cl or methyl, and none of them to Zr or Hf), ωB97M-V is off by a mean of 18 kJ/mol (4.8%), and passes the marks that were set beforehand."], "members": [{"member": "WF6 (Z = F)", "note": "It's within the check. ωB97M-V is 6% from this reaction's measured enthalpy, which is 508 kJ/mol by the data of Hildenbrand, J. Chem. Phys. 62, 3074 (1975), abstract; McBride, Zehe and Gordon, NASA/TP-2002-211556, Table B1; Standard Thermodynamic Properties of Chemical Substances, CRC Handbook (2000). Either may be at fault.", "ωB97M-V": 477.9, "PBE0-D3(BJ)": 481.4, "r²SCAN-D4": 525.3, "ωB97M(2)": 490.4, "CCSD(T)": 492.6}, {"member": "WFCl5 (Z = Cl)", "note": "It's within the check. WCl5 has a degenerate ground state, whose spin–orbit lowering (about 13 kJ/mol to first order) is treated only roughly, and may be missed in part or wholly. Every method shares that error.", "ωB97M-V": 345.8, "PBE0-D3(BJ)": 359.2, "r²SCAN-D4": 400.9, "ωB97M(2)": 362.6, "CCSD(T)": 358.8}, {"member": "WF(OH)5 (Z = OH, hydroxo)", "note": "It's within the check.", "ωB97M-V": 423.6, "PBE0-D3(BJ)": 426.0, "r²SCAN-D4": 465.9, "ωB97M(2)": 432.9, "CCSD(T)": 432.2}], "agreement": {"margin": 4.0, "all methods": {"on_each_member's_sign": {"agree": 3, "disagree": 0}, "on_each_pair's_order": {"agree": 3, "disagree": 0}}, "PBE0-D3(BJ) against ωB97M-V": {"on_each_member's_sign": {"agree": 3, "disagree": 0}, "on_each_pair's_order": {"agree": 3, "disagree": 0}, "mean_difference": 6.43, "mean_absolute_difference_as_percent_of_the_mean_size": 1.5, "mean_absolute_difference_in_changes_between_members_as_percent_of_their_mean_size": 8.3}, "r²SCAN-D4 against ωB97M-V": {"on_each_member's_sign": {"agree": 3, "disagree": 0}, "on_each_pair's_order": {"agree": 3, "disagree": 0}, "mean_difference": 48.3, "mean_absolute_difference_as_percent_of_the_mean_size": 11.6, "mean_absolute_difference_in_changes_between_members_as_percent_of_their_mean_size": 9.7}, "ωB97M(2) against ωB97M-V": {"on_each_member's_sign": {"agree": 3, "disagree": 0}, "on_each_pair's_order": {"agree": 3, "disagree": 0}, "mean_difference": 12.9, "mean_absolute_difference_as_percent_of_the_mean_size": 3.1, "mean_absolute_difference_in_changes_between_members_as_percent_of_their_mean_size": 5.7}, "CCSD(T) against ωB97M-V": {"on_each_member's_sign": {"agree": 3, "disagree": 0}, "on_each_pair's_order": {"agree": 3, "disagree": 0}, "mean_difference": 12.1, "mean_absolute_difference_as_percent_of_the_mean_size": 2.9, "mean_absolute_difference_in_changes_between_members_as_percent_of_their_mean_size": 4.6}}}, {"quantity": "the length of the bond that breaks, in Å", "methods_and_checks": ["Relaxed in PBE0-D3(BJ), in the DFT code. On 33 measured gas-phase bond lengths, PBE0-D3(BJ) is off by a mean of 0.009 Å (0.5%), and passes the marks that were set beforehand."], "members": [{"member": "WF6 (Z = F)", "PBE0-D3(BJ)": 1.831}, {"member": "WFCl5 (Z = Cl)", "PBE0-D3(BJ)": 1.85}, {"member": "WF(OH)5 (Z = OH, hydroxo)", "PBE0-D3(BJ)": 1.899}]}]}